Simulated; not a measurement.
{"series": "The slip by 1/6[1 1 -2] on (1 1 1) in fcc Ni, by normal strain", "what_changes": "the normal strain", "about": "These values are gathered from the members' own records, and the series may have further members that aren't given here. A pair of members is compared in the methods that have both. The methods disagree on it if two put it in opposite orders, each by more than any stated margin, and it's otherwise too close to tell if one is within that margin. Signs are counted likewise. A percentage is null where the mean size is within the margin. Agreement between methods doesn't show that they're right.", "quantities": [{"quantity": "the highest energy on the straight path, in mJ/m²", "methods_and_checks": [{"for": ["−3% of normal strain", "+3% of normal strain"], "about": "The strain lies along the normal, with the plane's lattice held. The energy of slip hasn't been checked against measurements. The effect of strain or of carriers hasn't been checked against measurements."}, {"for": ["none"], "about": "The energy of slip hasn't been checked against measurements."}], "members": [{"member": "−3% of normal strain"}, {"member": "none"}, {"member": "+3% of normal strain"}]}]}